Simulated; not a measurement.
{"formula": "Sc4Mn2Cu3C3", "space_group": "C2/c", "property": "relaxed structure and formation energy", "method": {"name": "r²SCAN", "program": "dft", "known_error": "On magnetic metals in our tests, it missed measured formation enthalpies by 0.08 eV per atom and volumes by 2% on average. Its competing phases and elements may have used any of our builds. Put on one zero, their energies agreed within 0.13 meV per atom in nine of ten, but about one magnetic run in fifty ended in another state."}, "notes": ["A learned potential took the relaxation's first steps, and DFT finished it. No distortion of lower symmetry was looked for, except any that an order of spins or orbitals brings, so the crystal may be unstable against one.", "The hull is built from a list of measured and predicted phases of these elements, in the same method. Most of those were relaxed by a learned potential and then loosely by DFT, which in a few left the potential's cell as it was.", "In our tests the cohesive energies of 22 transition metals missed by 0.4 eV per atom on average, and a compound carries its elements' errors in proportion.", "The states at the Fermi level are averaged over about 0.1 eV.", "A label such as Sc1 counts that element's sites, in the structure's order.", "Our list of phases has no other structure of this formula, so none was compared.", "r²SCAN can give a metal moments that are too large, or that the real one lacks, and can choose the wrong order."], "structure": {"cell": {"a": 9.542, "b": 5.516, "c": 13.211, "beta": 104.72}, "sites": [["Sc", "8f", 0.1193, 0.0737, 0.1017], ["Sc", "8f", 0.2094, 0.088, 0.3983], ["Mn", "8f", 0.0646, 0.4112, 0.9308], ["Cu", "4e", 0, 0.8344, 0.25], ["Cu", "8f", 0.1261, 0.4575, 0.2482], ["C", "4c", 0.25, 0.25, 0], ["C", "8f", 0.0793, 0.2615, 0.4998]], "relaxed_in": "r²SCAN", "before_relaxation": {"source": "a calculated one from the Open Quantum Materials Database", "space_group": "C2/c", "cell": {"a": 9.424, "b": 5.485, "c": 13.137, "beta": 105.03}, "sites": [["Sc", "8f", 0.1211, 0.0675, 0.1063], ["Sc", "8f", 0.2054, 0.0894, 0.3938], ["Mn", "8f", 0.0702, 0.4058, 0.9412], ["Cu", "4e", 0, 0.8285, 0.25], ["Cu", "8f", 0.1261, 0.4537, 0.2476], ["C", "4c", 0.25, 0.25, 0], ["C", "8f", 0.0758, 0.2725, 0.499]]}}, "values": {"formation_energy_eV_per_atom": -0.291, "energy_above_hull_meV_per_atom": 125, "cohesive_energy_eV_per_atom": 5.05, "band_gap_eV": 0.0, "states_at_fermi_level_per_eV_per_atom": 0.39, "unenhanced_sommerfeld_coefficient_mJ_per_K2_per_mol_of_atoms": 0.91, "density_g_per_cm3": 5.1, "volume_Å3_per_atom": 14.01, "magnetic_order": "antiferromagnetic", "kind_of_order_is_decided_in_this_method": true, "net_moment_μB_per_formula_unit": 0.0, "dimensions_of_bonding": 3, "is_polar": false, "nearest_neighbours_Å": {"Mn–C": 1.98, "Sc–C": 2.26, "Cu–Cu": 2.4}, "neighbours": {"Sc1 and Sc2": "3 C at 2.26 to 2.28 Å, 3 Cu at 2.79 to 2.88 Å, 4 Mn at 2.87 to 3.31 Å and 5 Sc at 3.14 to 3.27 Å", "Mn": "3 C (1 at 1.98 and 2 at 2.01 Å), 1 Mn at 2.64 Å, 3 Cu (1 at 2.68, 1 at 2.69 and 1 at 2.72 Å) and 8 Sc at 2.87 to 3.31 Å", "Cu1 and Cu2": "2 Cu at 2.40 to 2.42 Å (60° apart), 2 Mn at 2.68 to 2.72 Å and 4 Sc at 2.79 to 2.88 Å", "C1": "2 Mn at 1.98 Å (180° apart) and 4 Sc at 2.27 Å [CMn₂Sc₄ octahedron, angles 84 to 96°]", "C2": "2 Mn at 2.01 Å (82° apart) and 4 Sc (2 at 2.26, 1 at 2.27 and 1 at 2.28 Å) [CMn₂Sc₄ octahedron, angles 82 to 101°]"}, "lowest_mixture_of_other_formulas": [{"formula": "Sc4C3", "space_group": "I-43d", "share_of_atoms": 0.38, "formation_energy_eV_per_atom": -0.641, "structure_is_from": "the Materials Project"}, {"formula": "Sc2Cu7", "space_group": "C2/m", "share_of_atoms": 0.228, "formation_energy_eV_per_atom": -0.219, "structure_is_from": "our own calculations"}, {"formula": "Mn2Cu", "space_group": "I4/mmm", "share_of_atoms": 0.217, "formation_energy_eV_per_atom": -0.118, "structure_is_from": "our own calculations"}, {"formula": "Sc3MnC4", "space_group": "Immm", "share_of_atoms": 0.174, "formation_energy_eV_per_atom": -0.554, "structure_is_by_analogy": true}], "energy_above_that_mixture_meV_per_atom": 125}, "notes_on_the_results": {"notes": ["Through its 3 C, each Sc shares edges with 2 Sc and 1 Mn, and corners with 5 Sc (Sc–C–Sc 87 to 180°) and 4 Mn. Through its 3 C, Mn shares edges with 2 Sc and 1 Mn, and corners with 8 Sc and 1 Mn (Mn–C–Mn 180°). That count leaves out Cu.", "The formation energy is relative to hcp Sc (ferromagnetic in r²SCAN, unlike the real metal; the moments lower that metal by about 40 meV per Sc atom), antiferromagnetic δ-Mn (lower in r²SCAN than its usual form), fcc Cu and graphite."]}, "run_times": {"relaxation_and_ground_state": ["The learned potential PET-OMat, first guess at the structure, which DFT may not use (24 atoms): 11 s on 4 vCPUs (AMD EPYC).", "r²SCAN single point, 23 runs: from 6 s (24 atoms, 120 k-points, light settings) to 86 s (24 atoms, 300 k-points, spin-polarised) on 16 vCPUs (AMD EPYC), summing to 10 min.", "r²SCAN relaxation, 6 runs: from 20 s (24 atoms, 120 k-points, 8 steps) to 91 s (48 atoms, 60 k-points, spin-polarised, 6 steps) on 16 vCPUs (AMD EPYC), summing to 6.7 min.", "r²SCAN single point with band energies (24 atoms, 300 k-points, bands at 194 k-points, spin-polarised): 1.8 min on 16 vCPUs (AMD EPYC).", "Together these used 5.0 vCPU-hours."]}}